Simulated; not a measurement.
{"material": "YPt2", "space_group": "Fd-3m (227)", "method": "Plane-wave PAW DFT in our DFT code, on a perfect, fully ordered crystal, which may really be disordered, or stable only at another pressure or temperature. The main method, r²SCAN, relaxed it at 0 K within its space group, and searched its primitive cell for a lower electronic or magnetic state. Its Fermi surface is in r²SCAN, PBEsol, LAK (the meta-GGA of Lebeda, Aschebrock and Kümmel), HSE06 and r²SCAN with spin–orbit coupling, all from that structure and any moments, with no further search. Spin–orbit coupling is left out unless it's named. The interpolated bands were cut into sheets at a row of energies, for a thermal mean at 295 K, and Chambers's formula was summed over the electrons' semiclassical orbits on them, without magnetic breakdown. Except in any section on phonons, the scattering isn't calculated. Every state is assumed to have either the same mean free path λ or the same relaxation time, whose size then cancels from the weak-field Hall coefficient.", "definitions": "The Hall tensor R is that of E = (R B) × J, and is negative for electrons. Its mean is a third of its trace. The Hall density is 1/|eR|, from that mean, and counts the carriers only for a single round pocket. ρλ is the resistivity times an equal path, and its mean is that of the mean conductivity. The Hall mobility is the size of the mean R over the mean resistivity, so in an anisotropic metal it mixes directions. It's left out where the anisotropy is extreme, or puts it above the mobility for every choice of axes. The ballistic conductance is per area of the named plane. x lies along a, y in the plane of a and b, and z at right angles to both.", "tests": "Our tests, as shares of a Hall tensor's largest component (or of 0.5e-10 m³/C, if that is more), for assumed scattering: in the main method, finer meshes and sheets moved about 4,000 metals' tensors at 0 K by a median 0.3%, about one in 100 by over 10%, and the worst by 56%. Our own sum over the triangles stands in for the orbits where the usual sheets failed, where ρλ differs over tenfold between directions, or where the tensors at 0 and 295 K lie very far apart. In PBEsol, VASP with BoltzTraP2 repeated 131 cells of up to 8 atoms within a median 2.5% for equal paths and 5% for equal times, though a tenth were over about 20% off, and the worst 73%. The finer settings moved the mean transverse magnetoresistance at 100 T nm by a median 0.3% of itself and up to 20%, where it's over 0.001%. HSE06's k-mesh is twice as coarse as the others', and neither it nor the phonons' meshes were tested.", "lab_check": "Our Hall coefficients missed their lab check, which was fixed beforehand for equal paths. In 15 nonmagnetic compounds at room temperature, two of them silicides and none an aluminide, the main method's differed from the measured ones by a median 59%, with one sign wrong, and 5 of 14 elements' signs were wrong too. For equal times the compounds' differed by 57%, with no sign wrong. With the phonons' own scattering they differed by 39%, with no sign wrong, in the 14 that gave a value. Most of the measurements are of films or were read off figures, and three doubtful ones were left out. Other studies of three of our worst misses, which we looked for only afterwards, differ from those used by up to tenfold and lie nearer to ours, so these figures may overstate our errors up to twofold.", "series": ["The Pt–Y system: Hall coefficients", "Crystals in Fd-3m with 4 Pt and 2 X in the primitive cell: Hall coefficients", "Crystals in Fd-3m with 2 Y and 4 X in the primitive cell: Hall coefficients"], "doubts": ["Some of these results are doubtful; see the notes after them."], "with_the_phonons'_scattering": "Its phonons weren't calculated, so its stability is unchecked too.", "Hall_coefficient_at_295_K_for_assumed_scattering_1e-10_m3_C": {"r²SCAN": {"equal_mean_free_paths": 2.57, "equal_relaxation_times": 7.96}, "PBEsol": {"equal_mean_free_paths": 2.62, "equal_relaxation_times": 7.8}, "LAK": {"equal_mean_free_paths": 2.46, "equal_relaxation_times": 7.78}, "HSE06": {"equal_mean_free_paths": 2.77, "equal_relaxation_times": 7.27}, "r²SCAN with spin–orbit coupling": {"equal_mean_free_paths": 4.21, "equal_relaxation_times": 13.7}}, "its_mean_for_equal_paths": {"sign": "All 5 methods with a value have it positive, though they share that assumption.", "range_across_methods_1e-10_m3_C": 1.75, "as_percent_of_their_mean_size": 60.0}, "from_that_mean": {"r²SCAN": {"sign": "as of holes", "Hall_density_1e22_per_cm3": 2.43, "Hall_density_per_atom": 0.453, "Hall_mobility_for_each_nm_of_path_cm2_V_s": 1.44}, "PBEsol": {"sign": "as of holes", "Hall_density_1e22_per_cm3": 2.38, "Hall_density_per_atom": 0.443, "Hall_mobility_for_each_nm_of_path_cm2_V_s": 1.55}, "LAK": {"sign": "as of holes", "Hall_density_1e22_per_cm3": 2.54, "Hall_density_per_atom": 0.474, "Hall_mobility_for_each_nm_of_path_cm2_V_s": 1.4}, "HSE06": {"sign": "as of holes", "Hall_density_1e22_per_cm3": 2.25, "Hall_density_per_atom": 0.42, "Hall_mobility_for_each_nm_of_path_cm2_V_s": 1.63}, "r²SCAN with spin–orbit coupling": {"sign": "as of holes", "Hall_density_1e22_per_cm3": 1.48, "Hall_density_per_atom": 0.277, "Hall_mobility_for_each_nm_of_path_cm2_V_s": 1.76}}, "by_band_in_r²SCAN_for_equal_paths": {"about": "The bands near the Fermi level, upwards in energy, but for those with next to no part. Two that a screw axis sticks together on a face of the zone count as one.", "bands": [{"percent_of_the_conductivity": 19.3, "part_of_the_mean_Hall_coefficient_1e-10_m3_C": 3.03}, {"percent_of_the_conductivity": 31.7, "part_of_the_mean_Hall_coefficient_1e-10_m3_C": 3.99}, {"percent_of_the_conductivity": 49.0, "part_of_the_mean_Hall_coefficient_1e-10_m3_C": -4.45}]}, "magnetoresistance": {"about": "The rise of the resistivity in a field, in % and to no finer than 0.001, for equal paths. It depends only on the field times the path. A mean is over fields and currents along x, y and z. These values have no lab check.", "transverse_mean": {"r²SCAN": {"100 T nm": 1.4, "1000 T nm": 53.0}, "PBEsol": {"100 T nm": 1.3, "1000 T nm": 50.0}, "LAK": {"100 T nm": 1.4, "1000 T nm": 53.0}, "HSE06": {"100 T nm": 1.2, "1000 T nm": 53.0}, "r²SCAN with spin–orbit coupling": {"100 T nm": 1.5, "1000 T nm": 57.0}}, "longitudinal_mean": {"r²SCAN": {"100 T nm": 0.43, "1000 T nm": 9.4}, "PBEsol": {"100 T nm": 0.38, "1000 T nm": 8.4}, "LAK": {"100 T nm": 0.45, "1000 T nm": 9.4}, "HSE06": {"100 T nm": 0.46, "1000 T nm": 11.0}, "r²SCAN with spin–orbit coupling": {"100 T nm": 0.29, "1000 T nm": 7.9}}}, "Fermi_surface": {"r²SCAN": {"rho_lambda_1e-16_ohm_m2": 17.8, "mean_speed_1e5_m_s": 5.04, "ballistic_conductance_1e15_S_m2": {"(001)": 0.405, "(110)": 0.424, "(111)": 0.433}}, "PBEsol": {"rho_lambda_1e-16_ohm_m2": 16.9, "mean_speed_1e5_m_s": 4.7, "ballistic_conductance_1e15_S_m2": {"(001)": 0.429, "(110)": 0.445, "(111)": 0.454}}, "LAK": {"rho_lambda_1e-16_ohm_m2": 17.6, "mean_speed_1e5_m_s": 5.1, "ballistic_conductance_1e15_S_m2": {"(001)": 0.408, "(110)": 0.429, "(111)": 0.439}}, "HSE06": {"rho_lambda_1e-16_ohm_m2": 17.0, "mean_speed_1e5_m_s": 5.67, "ballistic_conductance_1e15_S_m2": {"(001)": 0.421, "(110)": 0.443, "(111)": 0.452}}, "r²SCAN with spin–orbit coupling": {"rho_lambda_1e-16_ohm_m2": 23.8, "mean_speed_1e5_m_s": 4.52, "ballistic_conductance_1e15_S_m2": {"(001)": 0.31, "(110)": 0.312, "(111)": 0.321}}}, "at_0_K": {"Hall_coefficient_1e-10_m3_C": {"r²SCAN": {"equal_mean_free_paths": 2.51, "equal_relaxation_times": 7.99}}, "largest_change_of_a_component_with_finer_meshes_and_sheets_in_r²SCAN": {"equal_mean_free_paths": {"1e-10_m3_C": 0.001, "percent_of_the_largest_component": 0.0}, "equal_relaxation_times": {"1e-10_m3_C": 0.009, "percent_of_the_largest_component": 0.1}}}, "copper_calculated_likewise": {"Hall_coefficient_at_295_K_1e-10_m3_C": {"with_the_phonons'_scattering": {"r²SCAN": -0.399, "PBEsol": -0.389, "RPBE": -0.477}, "equal_mean_free_paths": {"r²SCAN": -0.357, "PBEsol": -0.358, "LAK": -0.35, "HSE06": -0.375}, "equal_relaxation_times": {"r²SCAN": -0.452, "PBEsol": -0.453, "LAK": -0.444, "HSE06": -0.472}}, "transverse_magnetoresistance_at_100_T_nm_percent": {"r²SCAN": 0.027, "PBEsol": 0.027, "LAK": 0.027, "HSE06": 0.028}}, "structure_in_r²SCAN": {"conventional_cell": {"lengths_A": [7.647, 7.647, 7.647], "angles_deg": [90.0, 90.0, 90.0]}, "primitive_vectors_A": [[0.0, 3.8235, 3.8235], [3.8235, 0.0, 3.8235], [3.8235, 3.8235, 0.0]], "fractional_sites": [["Y", 0.75, 0.75, 0.75], ["Y", 0.5, 0.5, 0.5], ["Pt", 0.125, 0.125, 0.125], ["Pt", 0.125, 0.125, 0.625], ["Pt", 0.125, 0.625, 0.125], ["Pt", 0.625, 0.125, 0.125]]}, "notes_on_the_results": {"doubts": ["In HSE06 the program warned of a possible lower state, with a gap or unpaired spins, though true metals can get that warning too. None was searched for.", "In r²SCAN its bands' parts of the mean Hall coefficient for equal paths nearly cancel, so unequal scattering could change even its sign."]}, "run_times": ["r²SCAN relaxation of the crystal, with a search for lower electronic states, in our DFT code (6 atoms): 53 s on 32 vCPUs (Intel Xeon).", "r²SCAN Fermi sheets at 295 K, with their orbits in a magnetic field, in our DFT code (6 atoms): 166 s on 16 vCPUs (Intel Xeon).", "r²SCAN Fermi sheets at 0 K, with their orbits in a magnetic field, in our DFT code, 2 runs (6 atoms): 18 to 37 s each on 16 vCPUs (Intel Xeon).", "PBEsol Fermi sheets at 295 K, with their orbits in a magnetic field, in our DFT code (6 atoms): 39 s on 16 vCPUs (Intel Xeon).", "LAK Fermi sheets at 295 K, with their orbits in a magnetic field, in our DFT code (6 atoms): 41 s on 16 vCPUs (AMD EPYC).", "HSE06 Fermi sheets at 295 K, with their orbits in a magnetic field, in our DFT code (6 atoms): 176 s on 16 vCPUs (Intel Xeon).", "r²SCAN with spin–orbit coupling Fermi sheets at 295 K, with their orbits in a magnetic field, in our DFT code (6 atoms): 64 s on 16 vCPUs (AMD EPYC)."]}